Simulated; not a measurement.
{"formula": "Sb2O2S", "space_group": "P2_1/m", "property": "orbital make-up of the electronic states", "method": {"name": "r²SCAN+rVV10, with Löwdin's projections of the states", "program": "our DFT code", "known_error": "In our tests on 61 crystals, our DFT code and VASP agreed within 0.05 eV on a centre and 1 point on a share nine times in ten, but another choice of orbitals often changes a share by 10 to 60% of itself, and typically moves a centre by 0.1 eV, or by 0.3 for an early metal's d and 0.7 for a metal's p."}, "notes": ["Our DFT code projects the states on free atoms' orbitals, made orthogonal by Löwdin's method, and our own script averages over energy, so counts and shares are approximate.", "A shell's centre is the mean energy of the middle 80% of its filled states, over all its element's atoms, and its marks are the means around their 10% and 90% points. Its count includes its share of the bonds, so a formally empty shell has one too.", "What a shell has below the lowest energy that is counted, as in the 2s bands of N, O and F, is left out, so its count can be short.", "Energies are from the valence-band top, and states are counted down to −12 eV, or −17 for Sb 5s. A shell may have gaps between its marks, so its centre is a mean and needn't be a level. Weight in a distant band can pull a mark far out, and the centre too.", "The shares of the highest filled and the lowest empty state are means over any states that are degenerate with them. Those within 0.3 eV can differ, since a flatter band nearby can outweigh that state.", "The rest of the states lies in shells that aren't named, such as most elements' outer s, or in no orbital, as between the atoms.", "These states are calculated without spin–orbit coupling, which would split Sb 5p.", "The remaining notes are on the crystal's structure and ground state.", "The gap in r²SCAN+rVV10 is typically 20 to 30% too narrow, by our tests."], "structure": {"cell": {"a": 5.686, "b": 3.469, "c": 10.946, "beta": 101.26}, "sites": [["Sb", "2e", 0.0136, 0.25, 0.3105], ["Sb", "2e", 0.7531, 0.25, 0.9357], ["O", "2e", 0.1034, 0.25, 0.9349], ["O", "2e", 0.2408, 0.25, 0.1894], ["S", "2e", 0.7515, 0.25, 0.565]], "relaxed_in": "r²SCAN+rVV10", "starting_structure": "a calculated one from the Alexandria database"}, "values": {"filled_shells": {"Sb 5s": {"electrons_per_atom": 1.6, "centre_eV": -6.84, "lower_mark_eV": -10.7, "upper_mark_eV": -0.8}, "Sb 5p": {"electrons_per_atom": 1.8, "centre_eV": -3.27, "lower_mark_eV": -5.7, "upper_mark_eV": -0.7}, "O 2p": {"electrons_per_atom": 5.0, "centre_eV": -3.33, "lower_mark_eV": -7.0, "upper_mark_eV": -1.0}, "S 3p": {"electrons_per_atom": 4.5, "centre_eV": -2.03, "lower_mark_eV": -5.3, "upper_mark_eV": -0.4}}, "shares_within_0.3_eV_of_the_valence_band_top_percent": {"S 3p": 34, "O 2p": 29, "Sb 5p": 18, "Sb 5s": 15, "the rest": 4}, "shares_within_0.3_eV_of_the_conduction_band_bottom_percent": {"Sb 5p": 57, "S 3p": 24, "O 2p": 5, "Sb 5s": 2, "the rest": 12}, "shares_of_the_highest_filled_state_percent": {"S 3p": 44, "Sb 5p": 26, "O 2p": 16, "Sb 5s": 9, "the rest": 6}, "shares_of_the_lowest_empty_state_percent": {"Sb 5p": 55, "S 3p": 28, "O 2p": 4, "Sb 5s": 2, "the rest": 10}}, "ground_state": {"method": "r²SCAN+rVV10", "program": "our DFT code", "energy_above_hull_meV_per_atom": 117, "magnetic_order": "none"}, "notes_on_the_results": {"notes": ["The remaining notes are on the crystal's structure and ground state.", "Another structure of this formula, one built by analogy with a form of Bi₂O₂S, in space group Pnnm, whose strongest bonds, judged by their lengths, form a three-dimensional network, lies 28 meV per atom below the crystal."]}, "run_times": {"this_property": ["Our DFT code, r²SCAN+rVV10 single point with density of states (10 atoms, 105 k-points, 960-point k-mesh for the density of states): 20 s on 16 vCPUs (AMD EPYC)."]}}